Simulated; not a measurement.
{"material": "Sn(100) on SiO₂(001) (α-cristobalite structure)", "family": "metal films on oxides and halides", "design": {"metal": "Sn(100)", "substrate": "cristobalite-SiO2(001)"}, "interface": "Sn(100) on SiO₂(001) (α-cristobalite structure)", "metal_structure": "β-tin", "model": "A clean film on a clean face, at 0 K. It is strained to a common cell with at least six of its atoms to a layer, and never to a smaller one or a multiple of that, even where the two lattices match, so it usually meets the face at many different sites. The work of adhesion is the work to part them, or twice the metal's surface energy if that is less. The contact angle follows from it by the Young–Dupré equation.", "method": "r²SCAN+rVV10 with PAW, in the DFT code. The learned potential PET-MAD searched for the face's reconstruction and the film's placing, and DFT relaxed the lowest that it found, with the ceramic's lower half held and the film's outer layers rigid. There is no dipole correction. The film was laid on two reconstructions. The first is from a search of the face's smallest cell, and the second is the lowest that fits this cell from further searches, of larger cells too. The work is counted from the more stable interface, which is the second, to the lower of the two bare slabs and of the two free films. The structures, the distances and the work before the sides relax are that interface's. The ceramic's surface energy is that of the lowest reconstruction that PET-MAD found in short searches of the face's smallest cell and of larger ones, by r²SCAN+rVV10, with its own PAW datasets and a smooth cutoff centred on 540 eV. It was relaxed on the slab's top, and the underside's share was taken off, so that the value is for a slab with it on both faces. A longer search might lower it. Each material's crystal, the ceramic's surface energy and the metal's were calculated once beforehand, and aren't among this design's timed runs. The crystals are from the DFT code, and a surface energy whose method isn't given above is from the DFT code.", "check_against_measurements": {"summary": "The work of adhesion was compared with published wetting, mostly read at second hand (Harding 1970, Ogino 1973, Li 1992, Gladkikh 2015, and others). Nearly all is of liquid drops, whose works were divided by 0.78, the median ratio of the liquids' measured tensions to the calculated surface energies. On 46 pairs, changes were 0.73 J/m² off, against 0.84 for predicting none, but changes of substrate alone were no better than predicting none, and Fe, Co and Ni on silica came out about 1 J/m² too low. So the least change is supported only for a change of metal. A single contact angle, fitted to all pairs, does better, at 0.60. Pairs that reacted in the laboratory were left out, though some are allowed here, such as Ti on MgO. The angle was not scored, and the height and the barrier are unchecked. Three pairs that were found later, on Y₂O₃ and BaTiO₃, were missed by 0.4 to 0.6 J/m², and leave those figures nearly as they are. Only 16 of the listed crystals were compared, so the rest are unchecked, as are films of Sb, Bi and compounds.", "properties": {"work of adhesion": {"bar": "missed, with an error in a change of 0.73 J/m² where at most 0.45 was allowed, and 73% of signs right where 80% were needed", "least_change_taken_as_resolved": "0.8 J/m²"}}, "failed": {"a work of adhesion's change between two substrates": "an error in a change of 0.68 J/m², against a bar of 0.45 and 0.60 for predicting no change"}}, "caution": "Some of these results are doubtful; see the notes after them.", "work_of_adhesion_J_per_m2": 0.16, "work_to_part_J_per_m2": 0.16, "work_to_part_before_sides_relax_J_per_m2": 0.17, "work_to_part_by_PET_MAD_J_per_m2": 0.08, "given_back_as_sides_relax_J_per_m2": {"film": 0.0, "ceramic": 0.0}, "contact_angle_degrees": 137, "metal_surface_energy_J_per_m2": 0.59, "ceramic_surface_energy_mean_of_both_faces_J_per_m2": 0.92, "first_layer_above_highest_ceramic_atom_angstrom": 2.95, "first_layer_to_nearest_ceramic_atom": {"Sn–O": {"least_angstrom": 3.05, "mean_angstrom": 4.0, "film_atoms": 10, "film_atoms_near_the_least": 2, "near_means_within_angstrom": 0.35}, "Sn–Si": {"least_angstrom": 4.36, "mean_angstrom": 4.72, "film_atoms": 10, "film_atoms_near_the_least": 6, "near_means_within_angstrom": 0.35}}, "in_the_top_angstrom_of_a_cell_of_the_bare_face": "2 O, over the 4 cells that the film spans, for the reconstruction under the film", "area_angstrom2": 95.9, "film_principal_strains": [0.0557, -0.0184], "angle_as_laid_between_film_shortest_in_plane_bond_and_face_shortest_repeat_degrees": 4.4, "k_mesh": [4, 2, 1], "electron_barrier_with_HSE06_edges_eV": 1.91, "ceramic_HSE06_gap_on_its_mesh_eV": 7.63, "barrier_range_over_the_middle_atoms_eV": 0.35, "barrier_definition": "The bulk's HSE06 conduction edge, lined up on the electrostatic potential at the slab's middle atoms, less the slab's r²SCAN+rVV10 Fermi level. The range is the span of those atoms' line-ups. That span is between single sites of a thin, relaxed slab, and isn't the mean's error. In 173 test designs the innermost atoms alone moved the mean by at most about 0.25 eV.", "crystals": ["SiO₂ is indexed in P41212, with a = 4.897 Å, c = 6.746 Å, as DFT relaxed it. It started from the Crystallography Open Database's entry 9009686, which PET-MAD relaxed first."], "structure_relaxed_by_PET_MAD": {"cell_angstrom": [[4.897, 4.897, 0.0], [-9.794, 9.794, 0.0], [0.0, 0.0, 35.72]], "elements": ["O", "O", "O", "O", "Si", "Si", "Si", "Si", "O", "O", "O", "O", "O", "O", "O", "O", "Si", "Si", "Si", "Si", "O", "O", "O", "O", "O", "O", "O", "O", "Si", "Si", "Si", "Si", "O", "O", "O", "O", "O", "O", "O", "O", "Si", "Si", "Si", "Si", "O", "O", "O", "O", "O", "O", "O", "O", "Si", "Si", "Si", "Si", "O", "O", "O", "O", "O", "O", "O", "O", "Si", "Si", "Si", "Si", "O", "O", "O", "O", "O", "O", "O", "O", "Si", "Si", "Si", "Si", "O", "O", "O", "O", "O", "O", "O", "O", "Si", "Si", "Si", "Si", "O", "O", "O", "O", "Sn", "Sn", "Sn", "Sn", "Sn", "Sn", "Sn", "Sn", "Sn", "Sn", "Sn", "Sn", "Sn", "Sn", "Sn", "Sn", "Sn", "Sn", "Sn", "Sn", "Sn", "Sn", "Sn", "Sn", "Sn", "Sn", "Sn", "Sn", "Sn", "Sn", "Sn", "Sn", "Sn", "Sn", "Sn", "Sn", "Sn", "Sn", "Sn", "Sn"], "positions_angstrom": [[-3.75, 6.499, 5.5], [-3.75, 11.396, 5.5], [1.147, 1.602, 5.5], [1.147, 6.499, 5.5], [-3.356, 7.783, 6.191], [-3.356, 12.68, 6.191], [1.541, 2.886, 6.191], [1.541, 7.783, 6.191], [-1.885, 8.407, 6.319], [-6.782, 8.407, 6.319], [3.012, 3.51, 6.319], [-1.885, 3.51, 6.319], [-4.295, 8.673, 7.143], [-4.295, 13.57, 7.143], [0.602, 3.776, 7.143], [0.602, 8.673, 7.143], [-0.948, 8.866, 7.555], [-5.844, 8.866, 7.555], [3.949, 3.969, 7.555], [-0.948, 3.969, 7.555], [-1.179, 5.502, 7.981], [-1.179, 10.399, 7.981], [-6.076, 10.399, 7.981], [3.718, 5.502, 7.981], [-1.294, 7.955, 8.854], [-6.191, 7.955, 8.854], [-6.191, 12.852, 8.854], [-1.294, 3.058, 8.854], [-1.528, 6.412, 9.265], [-1.528, 11.31, 9.265], [-6.425, 11.31, 9.265], [3.369, 6.412, 9.265], [-3.078, 6.21, 9.672], [-3.078, 11.106, 9.672], [-7.975, 11.106, 9.672], [1.819, 6.21, 9.672], [-0.628, 6.034, 10.552], [-5.525, 6.034, 10.552], [-5.525, 10.931, 10.552], [-0.628, 1.137, 10.552], [-3.978, 5.818, 10.955], [-3.978, 10.715, 10.955], [0.919, 0.921, 10.955], [0.919, 5.818, 10.955], [-3.75, 9.169, 11.356], [-8.647, 9.169, 11.356], [1.147, 4.272, 11.356], [-3.75, 4.272, 11.356], [-3.653, 6.711, 12.264], [-3.6, 11.627, 12.24], [1.245, 1.815, 12.263], [1.297, 6.73, 12.24], [-3.463, 8.265, 12.642], [-3.465, 13.171, 12.692], [1.434, 3.368, 12.642], [1.432, 8.274, 12.692], [-1.952, 8.524, 13.094], [-6.902, 8.486, 13.376], [2.945, 3.629, 13.094], [-2.004, 3.588, 13.376], [-4.372, 8.688, 13.891], [-4.498, 13.516, 13.874], [0.525, 3.79, 13.891], [0.399, 8.619, 13.874], [-1.095, 8.793, 14.411], [-5.828, 8.771, 14.542], [3.801, 3.897, 14.412], [-0.932, 3.873, 14.542], [-1.106, 5.347, 15.174], [-1.335, 10.274, 15.018], [-6.001, 10.245, 15.175], [3.562, 5.378, 15.021], [-1.556, 7.823, 15.631], [-5.79, 7.77, 15.818], [-6.453, 12.72, 15.631], [-0.892, 2.873, 15.819], [-1.315, 6.41, 16.348], [-6.096, 6.286, 16.333], [-6.212, 11.308, 16.348], [-1.198, 1.39, 16.336], [-2.5, 5.968, 17.349], [-2.5, 11.247, 17.292], [-7.398, 10.865, 17.348], [2.398, 6.353, 17.296], [-0.108, 6.567, 17.411], [-5.027, 5.71, 17.394], [-5.007, 11.466, 17.414], [-0.13, 0.811, 17.396], [-3.664, 4.889, 17.426], [-3.664, 12.322, 17.424], [-8.561, 9.785, 17.427], [1.233, 7.426, 17.424], [-8.488, 8.603, 18.62], [-8.495, 8.61, 16.28], [-3.598, 3.708, 18.62], [-3.597, 3.714, 16.279], [-3.784, 13.421, 21.509], [-0.85, 12.44, 21.576], [-6.707, 14.389, 21.565], [-4.748, 20.269, 21.563], [-7.699, 21.252, 21.564], [-2.819, 16.359, 21.567], [0.131, 15.377, 21.561], [-5.762, 17.342, 21.578], [-8.682, 18.318, 21.511], [-11.619, 19.292, 21.566], [-1.206, 15.817, 24.31], [-3.165, 9.936, 24.312], [-4.154, 16.792, 24.314], [-7.089, 17.78, 24.332], [-10.021, 18.751, 24.33], [-2.445, 12.963, 24.332], [-9.297, 21.778, 24.315], [-5.381, 13.935, 24.326], [-3.414, 19.819, 24.314], [-6.36, 20.796, 24.311], [-3.438, 13.286, 27.286], [-0.5, 12.307, 27.286], [-6.376, 14.266, 27.286], [-4.417, 20.142, 27.286], [-7.355, 21.122, 27.286], [-3.193, 16.47, 27.286], [-0.255, 15.49, 27.286], [-6.131, 17.449, 27.286], [-9.069, 18.428, 27.286], [-12.008, 19.408, 27.286], [-0.989, 15.735, 30.22], [-2.948, 9.859, 30.22], [-3.928, 16.714, 30.22], [-6.866, 17.694, 30.22], [-9.804, 18.673, 30.22], [-2.703, 13.042, 30.22], [-9.559, 21.856, 30.22], [-5.641, 14.021, 30.22], [-3.683, 19.898, 30.22], [-6.621, 20.877, 30.22]]}, "structure_relaxed_by_DFT": {"cell_angstrom": [[4.897, 4.897, 0.0], [-9.794, 9.794, 0.0], [0.0, 0.0, 35.72]], "elements": ["O", "O", "O", "O", "Si", "Si", "Si", "Si", "O", "O", "O", "O", "O", "O", "O", "O", "Si", "Si", "Si", "Si", "O", "O", "O", "O", "O", "O", "O", "O", "Si", "Si", "Si", "Si", "O", "O", "O", "O", "O", "O", "O", "O", "Si", "Si", "Si", "Si", "O", "O", "O", "O", "O", "O", "O", "O", "Si", "Si", "Si", "Si", "O", "O", "O", "O", "O", "O", "O", "O", "Si", "Si", "Si", "Si", "O", "O", "O", "O", "O", "O", "O", "O", "Si", "Si", "Si", "Si", "O", "O", "O", "O", "O", "O", "O", "O", "Si", "Si", "Si", "Si", "O", "O", "O", "O", "Sn", "Sn", "Sn", "Sn", "Sn", "Sn", "Sn", "Sn", "Sn", "Sn", "Sn", "Sn", "Sn", "Sn", "Sn", "Sn", "Sn", "Sn", "Sn", "Sn", "Sn", "Sn", "Sn", "Sn", "Sn", "Sn", "Sn", "Sn", "Sn", "Sn", "Sn", "Sn", "Sn", "Sn", "Sn", "Sn", "Sn", "Sn", "Sn", "Sn"], "positions_angstrom": [[-3.75, 6.499, 5.5], [-3.75, 11.396, 5.5], [1.147, 1.602, 5.5], [1.147, 6.499, 5.5], [-3.356, 7.783, 6.191], [-3.356, 12.68, 6.191], [1.541, 2.886, 6.191], [1.541, 7.783, 6.191], [-1.885, 8.407, 6.319], [-6.782, 8.407, 6.319], [3.012, 3.51, 6.319], [-1.885, 3.51, 6.319], [-4.295, 8.673, 7.143], [-4.295, 13.57, 7.143], [0.602, 3.776, 7.143], [0.602, 8.673, 7.143], [-0.948, 8.866, 7.555], [-5.844, 8.866, 7.555], [3.949, 3.969, 7.555], [-0.948, 3.969, 7.555], [-1.179, 5.502, 7.981], [-1.179, 10.399, 7.981], [-6.076, 10.399, 7.981], [3.718, 5.502, 7.981], [-1.294, 7.955, 8.854], [-6.191, 7.955, 8.854], [-6.191, 12.852, 8.854], [-1.294, 3.058, 8.854], [-1.528, 6.412, 9.265], [-1.528, 11.31, 9.265], [-6.425, 11.31, 9.265], [3.369, 6.412, 9.265], [-3.078, 6.21, 9.672], [-3.078, 11.106, 9.672], [-7.975, 11.106, 9.672], [1.819, 6.21, 9.672], [-0.628, 6.034, 10.552], [-5.525, 6.034, 10.552], [-5.525, 10.931, 10.552], [-0.628, 1.137, 10.552], [-3.978, 5.818, 10.955], [-3.978, 10.715, 10.955], [0.919, 0.921, 10.955], [0.919, 5.818, 10.955], [-3.75, 9.169, 11.356], [-8.647, 9.169, 11.356], [1.147, 4.272, 11.356], [-3.75, 4.272, 11.356], [-3.643, 6.716, 12.254], [-3.591, 11.628, 12.232], [1.255, 1.819, 12.254], [1.306, 6.73, 12.232], [-3.451, 8.268, 12.647], [-3.455, 13.172, 12.695], [1.446, 3.372, 12.648], [1.442, 8.274, 12.695], [-1.936, 8.535, 13.07], [-6.885, 8.492, 13.351], [2.96, 3.641, 13.072], [-1.988, 3.592, 13.352], [-4.363, 8.689, 13.889], [-4.494, 13.517, 13.861], [0.533, 3.793, 13.889], [0.404, 8.619, 13.861], [-1.091, 8.804, 14.406], [-5.826, 8.782, 14.542], [3.806, 3.908, 14.408], [-0.929, 3.883, 14.543], [-1.107, 5.368, 15.134], [-1.322, 10.293, 14.988], [-6.0, 10.266, 15.135], [3.575, 5.396, 14.993], [-1.577, 7.829, 15.602], [-5.8, 7.779, 15.806], [-6.475, 12.726, 15.602], [-0.898, 2.881, 15.808], [-1.329, 6.418, 16.331], [-6.104, 6.29, 16.327], [-6.226, 11.315, 16.332], [-1.205, 1.393, 16.333], [-2.525, 5.966, 17.298], [-2.529, 11.236, 17.243], [-7.424, 10.861, 17.296], [2.372, 6.345, 17.25], [-0.123, 6.571, 17.379], [-5.04, 5.704, 17.374], [-5.022, 11.47, 17.384], [-0.143, 0.804, 17.381], [-3.679, 4.88, 17.422], [-3.677, 12.323, 17.416], [-8.575, 9.774, 17.424], [1.22, 7.428, 17.416], [-8.484, 8.597, 18.594], [-8.524, 8.609, 16.254], [-3.596, 3.705, 18.593], [-3.622, 3.714, 16.254], [-3.85, 13.427, 21.643], [-0.893, 12.433, 21.56], [-6.769, 14.409, 21.539], [-4.8, 20.291, 21.483], [-7.735, 21.253, 21.506], [-2.782, 16.328, 21.493], [0.154, 15.364, 21.498], [-5.712, 17.312, 21.546], [-8.632, 18.301, 21.642], [-11.587, 19.287, 21.553], [-1.213, 15.821, 24.238], [-3.184, 9.944, 24.261], [-4.148, 16.793, 24.245], [-7.086, 17.769, 24.325], [-10.061, 18.761, 24.351], [-2.419, 12.954, 24.353], [-9.294, 21.772, 24.264], [-5.396, 13.948, 24.326], [-3.437, 19.822, 24.241], [-6.367, 20.792, 24.241], [-3.434, 13.289, 27.25], [-0.495, 12.31, 27.25], [-6.372, 14.269, 27.25], [-4.413, 20.145, 27.25], [-7.351, 21.124, 27.25], [-3.189, 16.472, 27.25], [-0.25, 15.493, 27.25], [-6.127, 17.452, 27.25], [-9.065, 18.431, 27.25], [-12.003, 19.411, 27.25], [-0.985, 15.738, 30.183], [-2.944, 9.862, 30.183], [-3.923, 16.717, 30.183], [-6.861, 17.697, 30.183], [-9.8, 18.676, 30.183], [-2.699, 13.045, 30.183], [-9.555, 21.859, 30.183], [-5.637, 14.024, 30.183], [-3.678, 19.9, 30.183], [-6.616, 20.88, 30.183]]}, "notes_on_the_results": {"warnings": ["The face's reconstructions come from short searches, so the film or the bare face may prefer yet another."]}, "run_times": ["search of a film's placings with PET-MAD (136 atoms): 180 s on 16 vCPUs (AMD EPYC).", "r²SCAN+rVV10 relaxation of a slab, 6 runs (40 to 136 atoms): 68 to 1,487 s each on 16 vCPUs (AMD EPYC, Intel Xeon).", "r²SCAN+rVV10 single point of a bare slab, 2 runs (96 atoms): 51 to 158 s each on 16 vCPUs (Intel Xeon).", "r²SCAN+rVV10 single point of a bare film in the DFT code, 2 runs (40 atoms): 31 to 60 s each on 16 vCPUs (AMD EPYC, Intel Xeon).", "r²SCAN+rVV10 single point of a joined cell, 2 runs (136 atoms): 142 to 175 s each on 16 vCPUs (Intel Xeon).", "r²SCAN+rVV10 single point of a crystal (12 atoms): 40 s on 16 vCPUs (Intel Xeon).", "HSE06 single point of a crystal (12 atoms): 16 s on 16 vCPUs (Intel Xeon).", "search of a film's placings with PET-MAD (136 atoms): 72 s on 16 vCPUs (Intel Xeon).", "r²SCAN+rVV10 relaxation of a joined cell (136 atoms): 698 s on 16 vCPUs (Intel Xeon).", "r²SCAN+rVV10 relaxation of a bare slab, 2 runs (96 atoms): 136 to 362 s each on 16 vCPUs (Intel Xeon).", "r²SCAN+rVV10 relaxation of a bare film in the DFT code, 2 runs (40 atoms): 81 to 83 s each on 16 vCPUs (AMD EPYC, Intel Xeon)."]}